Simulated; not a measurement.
{"formula": "RaLaAgTe3", "space_group": "Cmcm", "property": "electric field gradients and quadrupole couplings", "method": {"name": "r²SCAN+rVV10", "program": "dft", "known_error": "In our tests on 74 crystals, 83 quadrupole couplings of various elements lay typically 10% from the measured ones, and within 25% four times in five, though small ones can be far off."}, "notes": ["The gradients are for atoms at rest. Vzz is the tensor's principal value of largest size. A coupling is the size of eQVzz/h, for the isotope's tabulated quadrupole moment Q (Stone, IAEA, INDC(NDS)-0833, 2021). A site's number counts its element's sites in the structure's order.", "Spin–orbit coupling is left out, which can move the gradients at and beside Te. In our tests it moved some heavy elements' by next to nothing, and Bi's in Bi₂Se₃ by over half.", "We haven't compared a gradient at Ra with measurement, so the known error doesn't cover it.", "The remaining notes are on the crystal's structure and ground state.", "Nearly all the compounds of Ra from which the hull is built are copies of like elements' compounds, so a missing competing phase is likelier than usual.", "r²SCAN+rVV10 puts Cu's and Ag's filled d levels too high, so such a compound's gap is typically 0.6 to 1.1 eV too narrow, and can close.", "With spin–orbit coupling a gap in r²SCAN+rVV10 is usually too narrow, so it needn't be nearer the real one than the gap without."], "values": {"sites": {"Ag": {"Vzz_1e21_V_per_m2": -1.89, "asymmetry": 0.51}, "Ra": {"Vzz_1e21_V_per_m2": -4.87, "asymmetry": 0.03}, "La": {"Vzz_1e21_V_per_m2": 2.2, "asymmetry": 0.52, "Vzz_axis": "at 62° to its shortest bond (to Te)", "isotope": "139La", "quadrupole_coupling_size_MHz": 11.0, "highest_NQR_line_MHz": 2.28}, "Te1": {"Vzz_1e21_V_per_m2": -15.6, "asymmetry": 0.62}, "Te2": {"Vzz_1e21_V_per_m2": 16.4, "asymmetry": 0.04}}}, "structure": {"cell": {"a": 4.659, "b": 15.306, "c": 11.846}, "sites": [["Ag", "4c", 0, 0.4688, 0.25], ["Ra", "4c", 0, 0.7513, 0.25], ["La", "4a", 0, 0, 0], ["Te", "4c", 0, 0.0766, 0.25], ["Te", "8f", 0, 0.3596, 0.0584]], "relaxed_in": "r²SCAN+rVV10", "starting_structure": "a guess, made by putting other elements into another crystal's structure, with its cell estimated from like compounds, by learned potentials and a fit to DFT's volumes"}, "ground_state": {"method": "r²SCAN+rVV10", "program": "dft", "energy_above_hull_meV_per_atom": 0, "magnetic_order": "none"}, "run_times": {"this_property": ["r²SCAN+rVV10 single point with electric field gradients (12 atoms, 96 k-points): 78 s on 4 vCPUs (Intel Xeon)."]}}